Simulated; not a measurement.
{"formula": "TaV2Pd8", "space_group": "C2/m", "property": "relaxed structure and formation energy", "method": {"name": "r²SCAN", "program": "dft", "known_error": "On magnetic metals in our tests, it missed measured formation enthalpies by 0.08 eV per atom and volumes by 2% on average. Its competing phases and elements may have used any of our builds. Put on one zero, their energies agreed within 0.13 meV per atom in nine of ten, but about one magnetic run in fifty ended in another state."}, "notes": ["A learned potential took the relaxation's first steps, and DFT finished it. No distortion of lower symmetry was looked for, except any that an order of spins or orbitals brings, so the crystal may be unstable against one.", "The values with spin–orbit coupling rest on a further run, with no atom moved and the spins started along c. All the others leave it out.", "The hull is built from a list of measured and predicted phases of these elements, in the same method. Most of those were relaxed by a learned potential and then loosely by DFT, which in a few left the potential's cell as it was.", "In our tests the cohesive energies of 22 transition metals missed by 0.4 eV per atom on average, and a compound carries its elements' errors in proportion.", "The states at the Fermi level are averaged over about 0.1 eV.", "A label such as Pd1 counts that element's sites, in the structure's order.", "The formation energy is relative to bcc Ta, bcc V and fcc Pd (ferromagnetic in r²SCAN, unlike the real metal; the moments lower that metal by about 10 meV per Pd atom).", "Our list of phases has no other structure of this formula, so none was compared.", "r²SCAN can give a metal moments that are too large, or that the real one lacks, and can choose the wrong order."], "caution": "Some of these results are doubtful; see the notes after them.", "values": {"formation_energy_eV_per_atom": -0.331, "energy_above_hull_meV_per_atom": 37, "cohesive_energy_eV_per_atom": 4.89, "band_gap_eV": 0.0, "states_at_fermi_level_per_eV_per_atom": 0.74, "unenhanced_sommerfeld_coefficient_mJ_per_K2_per_mol_of_atoms": 1.75, "density_g_per_cm3": 11.51, "volume_Å3_per_atom": 14.87, "magnetic_order": "antiferromagnetic", "kind_of_order_is_decided_in_this_method": true, "net_moment_μB_per_formula_unit": 0.0, "formation_energy_with_spin_orbit_eV_per_atom": -0.33, "band_gap_with_spin_orbit_eV": 0.0, "states_at_fermi_level_with_spin_orbit_per_eV_per_atom": 0.74, "dimensions_of_bonding": 3, "is_polar": false, "nearest_neighbours_Å": {"V–Pd": 2.65, "Pd–Pd": 2.72, "Ta–Pd": 2.74}, "neighbours": {"Ta": "12 Pd (2 at 2.74, 6 at 2.76 and 4 at 2.78 Å) [cuboctahedron]", "V": "10 Pd at 2.65 to 2.76 Å and 2 V at 2.90 Å [cuboctahedron]", "Pd1": "3 V (2 at 2.65 and 1 at 2.75 Å), 8 Pd at 2.72 to 2.99 Å and 1 Ta at 2.76 Å [cuboctahedron]", "Pd2": "3 V (1 at 2.69 and 2 at 2.76 Å), 8 Pd at 2.73 to 2.78 Å and 1 Ta at 2.74 Å [cuboctahedron]", "Pd3": "7 Pd (2 at 2.72, 3 at 2.76 and 2 at 2.78 Å), 3 V (1 at 2.72 and 2 at 2.74 Å) and 2 Ta at 2.78 Å [cuboctahedron]", "Pd4": "1 V at 2.71 Å, 9 Pd at 2.75 to 2.86 Å and 2 Ta at 2.76 Å [cuboctahedron]"}, "shortest_distances_of_other_pairs_Å": {"Ta–V": 3.9, "Ta–Ta": 3.91}, "lowest_mixture_of_other_formulas": [{"formula": "VPd2", "space_group": "Immm", "share_of_atoms": 0.545, "formation_energy_eV_per_atom": -0.314, "structure_is_from": "the Materials Project"}, {"formula": "TaPd5", "space_group": "Cmmm", "share_of_atoms": 0.273, "formation_energy_eV_per_atom": -0.4, "structure_is_from": "Alexandria"}, {"formula": "TaPd3", "space_group": "I4/mmm", "share_of_atoms": 0.182, "formation_energy_eV_per_atom": -0.481, "structure_is_from": "the Materials Project"}], "energy_above_that_mixture_meV_per_atom": 37}, "structure": {"cell": {"a": 14.035, "b": 3.913, "c": 6.221, "beta": 106.73}, "sites": [["Ta", "2a", 0, 0, 0], ["V", "4i", 0.278, 0, 0.3575], ["Pd", "4i", 0.0986, 0, 0.4526], ["Pd", "4i", 0.1813, 0, 0.9165], ["Pd", "4i", 0.3604, 0, 0.8108], ["Pd", "4i", 0.4558, 0, 0.2687]], "relaxed_in": "r²SCAN", "before_relaxation": {"source": "a calculated one from the Alexandria database", "space_group": "C2/m", "cell": {"a": 14.069, "b": 3.945, "c": 6.272, "beta": 107.13}, "sites": [["Ta", "2a", 0, 0, 0], ["V", "4i", 0.278, 0, 0.3565], ["Pd", "4i", 0.1012, 0, 0.4541], ["Pd", "4i", 0.1817, 0, 0.9165], ["Pd", "4i", 0.3582, 0, 0.8055], ["Pd", "4i", 0.4556, 0, 0.2679]]}}, "notes_on_the_results": {"notes": ["A non-collinear magnetic order, of which none was calculated, is likely to be lower.", "In its magnetic order, a distortion shifts atoms by up to 0.02 Å, which is averaged out in the structure that is given."]}, "run_times": {"relaxation_and_ground_state": ["The learned potential PET-OMat, first guess at the structure, which DFT may not use (11 atoms): 7 s on 4 vCPUs (Intel Xeon).", "r²SCAN single point, 2 runs (11 atoms): 14 s (200 k-points, light settings) and 18 s (72 k-points, spin-polarised) on 4 vCPUs (AMD EPYC).", "r²SCAN single point, 20 runs (spin-polarised): from 11 s (11 atoms, 240 k-points, light settings) to 2.2 min (22 atoms, 120 k-points, light settings) on 16 vCPUs, summing to 12 min.", "r²SCAN relaxation, 2 runs (spin-polarised, 5 steps): 38 s (11 atoms, 240 k-points) and 91 s (22 atoms, 5×5×5 k-mesh) on 16 vCPUs.", "r²SCAN single point with band energies, 2 runs (22 atoms, 320 k-points, spin-polarised): 2.6 min (bands at 211 k-points) and 2.6 min (bands at 210 k-points) on 16 vCPUs (AMD EPYC).", "r²SCAN single point with density of states (22 atoms, 4×4×4 k-mesh, 8×8×8 k-mesh for the density of states, spin-polarised): 80 s on 16 vCPUs (AMD EPYC).", "r²SCAN+SOC single point with density of states (22 atoms, 4×4×4 k-mesh, 8×8×8 k-mesh for the density of states): 6.7 min on 16 vCPUs (Intel Xeon).", "Together these used 7.3 vCPU-hours."]}}